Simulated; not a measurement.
{"material": "amorphous SiO₂/largely crystalline HfO₂ with an oxide layer of 75% Y and 25% Eu", "family": "dipole layers between amorphous silica and largely crystalline hafnia", "design": {"dopant": "Y", "codopant": "Eu", "share": 25}, "added_cations_1e14_per_cm2": {"Eu": 1.81, "Y": 5.44}, "method": "Learned potentials made this structure. NEP89 quenched the two films, and PET-MAD relaxed them, and then, with every mass set to 25 u, melted the middle of the stack at 5000 K, held it at 3200 K for 4.5 ps, cooled it to 1400 K in 9 ps and then to 100 K, and relaxed it. r²SCAN in VASP at 420 eV (PAW, Γ point, dipole correction) then relaxed it for up to 12 steps, towards 0.12 eV/Å. Atoms tagged 0 stayed where the potentials put them, and those tagged 2 moved as one body. A threshold shift is the vacuum step of a blank, which is the same stack with a layer of HfO₂, less this stack's. The learned potential is poor for open 4f shells, so it melted Y in place of Eu, and only the DFT relaxation tells the two apart. There Eu is trivalent, with its 4f electrons held in the core, so their levels are left out of the gap. Our DFT code has no PAW file of Eu, Gd or Yb with 4f in the core, so VASP calculated these cells. The undoped ones are our DFT code's.", "check_against_measurements": "This method missed its check: for six elements, differences between mean shifts were 0.32 V off, where 0.25 was allowed and predicting no change gives 0.44. That supports a large change's direction, and not its size. The other quantities are unchecked. No measured shift was compared for Eu. Measured with Y alone, in other stacks: −0.14 V for 0.1 nm of its oxide, and −0.22 V for 0.7 nm (Zheng et al., IEEE Transactions on Electron Devices, 2022).", "limits": "There is no silicon channel, gate metal or fixed charge, and the layer was put at the interface by hand. The potentials have no explicit long-range electrostatics. PET-MAD's energies favour large dipoles more than r²SCAN's do, so it probably exaggerates differences between layers. The slab's free faces can set its gap. The melt's height is fixed by an assumed volume for each oxide, which the added thickness mostly repeats.", "note": "This is one small glass. Its step scatters from glass to glass by 0.6 to 1.2 V, depending on the layer, so only the mean of many is a prediction. A state's shares are of its weight inside VASP's PAW spheres, and another division would give other shares.", "zero_of_the_shifts": "The blank only adds HfO₂ to HfO₂, which should shift nothing, yet its vacuum step lies 0.26 ± 0.05 V from that of the stack with no layer, for an unknown cause. So the zero of these shifts is unsure by about that much, and those from the blank were mostly more negative than the measured ones.", "threshold_shift_of_all_cells_V": {"mean": -0.601, "standard_error": 0.073, "cells": 128, "mean_from_the_stack_with_no_layer": -0.336}, "r2SCAN": {"vacuum_step_hafnia_less_silica_eV": -0.199, "slab_gap_eV": 4.019, "highest_filled_state_shares": {"O": 0.92, "Si": 0.0, "Hf": 0.08, "Y": 0.0, "Eu": 0.0}, "lowest_empty_state_shares": {"O": 0.38, "Si": 0.12, "Hf": 0.06, "Y": 0.3, "Eu": 0.14}, "threshold_shift_V": -1.09, "largest_force_left_eV_per_angstrom": 0.089, "dopants": {"Eu": {"effective_coordination_number": 5.66, "oxygen_bond_angstrom": 2.335, "share_of_its_oxygens_on_Si": 0.42, "share_of_its_oxygens_on_Hf": 0.58}, "Y": {"effective_coordination_number": 5.32, "oxygen_bond_angstrom": 2.25, "share_of_its_oxygens_on_Si": 0.43, "share_of_its_oxygens_on_Hf": 0.61}}, "Si_O_Si_bridges": 40, "oxygens_on_one_Si": 16, "O_O_bonds": 0}, "structure_from_the_learned_potentials": {"cell_angstrom": [10.5, 10.5, 29.0], "elements": "O O O Si O Si Si Si Si O O O Si O O Si O O Si O Si O O Si O Si O Si O Si O O O O O Si O O Si O Si O O O O O O Si O O O O O O O Si O Si Si Si Si O Si O O O O O Si O O O O Hf O Hf Hf O O O O O O O O O Hf Hf O O O Hf O Hf O O O O Hf O Hf O O O Hf O Hf Hf O O O O Hf Hf Hf O Hf Hf O Hf O O O Hf Hf Hf O O O Hf O Hf O O O O O O O O Hf O O O O Y O O O O Y Y Eu O Eu Y O O Y O O O Y O", "tags": "10100111100101111100001100001000111111010101001000010001111010110101010022122122122221112121112222212211211121221221111211112212122111212111122211111111111111111111", "positions_angstrom": [[2.451, 5.075, 10.162], [8.64, 5.703, 7.399], [4.306, 8.146, 9.803], [5.654, 4.928, 6.589], [6.681, 10.021, 8.699], [5.405, 0.433, 8.553], [0.37, 6.761, 16.767], [3.219, 6.813, 13.184], [1.397, 4.714, 9.012], [6.353, 4.644, 8.036], [8.553, 8.902, 7.281], [9.551, 6.817, 17.72], [1.719, 0.686, 8.38], [4.323, 1.266, 12.472], [1.663, 7.172, 13.503], [7.93, 8.69, 11.054], [2.139, 9.764, 9.065], [9.745, 2.317, 11.232], [2.967, 1.622, 5.811], [2.766, 3.223, 5.5], [8.082, 9.222, 8.778], [2.188, 3.916, 7.869], [7.87, 7.799, 9.647], [0.769, 1.761, 11.141], [8.873, 7.211, 5.252], [7.969, 4.474, 8.246], [9.904, 9.843, 5.24], [2.728, 4.519, 6.454], [8.768, 8.454, 12.423], [0.227, 0.651, 5.781], [0.451, 7.987, 6.622], [4.494, 1.259, 5.318], [6.456, 2.619, 12.032], [8.728, 9.905, 10.168], [8.242, 4.332, 9.861], [3.39, 8.79, 8.65], [1.369, 1.61, 9.65], [9.515, 9.071, 14.92], [8.563, 2.838, 5.858], [1.791, 2.979, 11.859], [8.208, 5.837, 5.828], [5.07, 1.161, 9.967], [2.876, 1.287, 7.405], [2.903, 5.212, 12.602], [8.455, 3.114, 7.472], [5.592, 3.574, 5.724], [1.005, 0.497, 12.104], [9.53, 8.482, 6.068], [0.432, 0.506, 7.397], [6.58, 5.996, 5.781], [1.726, 0.815, 5.119], [0.183, 5.808, 15.519], [4.114, 5.325, 6.715], [0.811, 6.047, 8.408], [7.326, 1.817, 5.443], [5.048, 7.804, 11.203], [4.297, 3.493, 11.046], [2.889, 4.149, 11.374], [7.849, 1.338, 17.248], [1.43, 6.865, 7.156], [5.1, 2.082, 11.302], [1.761, 5.754, 6.005], [9.529, 3.916, 10.81], [0.185, 3.95, 9.663], [8.563, 4.352, 5.172], [3.773, 8.019, 12.246], [5.712, 1.647, 7.556], [4.375, 9.844, 7.913], [5.797, 2.002, 5.986], [6.338, 8.814, 11.491], [2.737, 7.598, 7.786], [9.898, 2.016, 5.477], [8.222, 3.028, 22.068], [9.696, 10.027, 23.452], [7.01, 6.543, 14.321], [9.698, 3.027, 23.452], [1.859, 8.277, 22.349], [3.969, 6.98, 18.891], [0.492, 4.775, 23.82], [2.972, 6.527, 22.065], [1.552, 10.392, 17.884], [5.693, 6.529, 21.871], [8.551, 1.278, 23.881], [3.3, 4.777, 23.879], [8.22, 6.53, 22.069], [6.753, 6.477, 18.083], [8.845, 2.961, 19.926], [7.66, 8.432, 14.406], [0.491, 8.278, 23.823], [9.687, 4.711, 19.657], [5.692, 10.027, 21.871], [2.769, 8.409, 17.964], [1.769, 5.104, 20.239], [8.103, 8.153, 18.344], [0.445, 3.026, 21.864], [5.74, 1.276, 23.828], [2.974, 3.027, 22.064], [8.551, 8.279, 23.881], [4.446, 3.026, 23.455], [2.404, 3.098, 17.858], [7.109, 1.278, 22.356], [3.298, 1.278, 23.878], [2.26, 3.299, 14.769], [9.446, 8.105, 20.005], [7.111, 4.778, 22.355], [4.04, 5.049, 16.845], [0.145, 6.415, 19.753], [0.214, 10.01, 19.696], [0.443, 10.026, 21.866], [9.726, 1.266, 19.709], [0.443, 6.528, 21.866], [8.552, 4.78, 23.88], [0.099, 10.167, 16.359], [7.107, 8.278, 22.358], [1.861, 4.775, 22.349], [9.606, 9.48, 17.983], [3.945, 3.207, 16.041], [2.948, 1.318, 18.719], [4.057, 10.018, 18.338], [4.443, 10.026, 23.456], [1.622, 8.354, 19.854], [4.524, 4.565, 19.698], [9.358, 1.206, 16.653], [5.711, 6.295, 19.726], [1.86, 1.277, 22.348], [9.696, 6.528, 23.452], [1.754, 0.98, 20.228], [5.74, 4.776, 23.825], [6.994, 4.564, 20.236], [4.444, 6.526, 23.455], [5.695, 3.026, 21.87], [2.889, 4.922, 18.604], [6.704, 8.216, 20.02], [1.449, 6.269, 17.947], [3.298, 8.277, 23.877], [4.103, 8.284, 16.428], [0.491, 1.278, 23.82], [7.055, 1.518, 20.324], [4.841, 2.339, 17.75], [7.684, 2.681, 18.217], [5.726, 2.931, 19.544], [2.971, 10.027, 22.065], [8.22, 10.028, 22.068], [5.739, 8.277, 23.83], [1.304, 10.402, 14.721], [0.428, 9.072, 13.236], [1.115, 8.205, 16.54], [4.358, 6.376, 14.208], [7.134, 10.485, 18.019], [6.892, 1.416, 15.955], [5.741, 10.256, 19.753], [5.474, 6.612, 16.167], [6.001, 5.074, 13.065], [6.328, 9.847, 14.245], [5.427, 10.104, 16.366], [2.526, 1.38, 13.739], [4.136, 1.195, 15.277], [4.394, 1.506, 20.104], [6.046, 1.565, 13.979], [9.811, 4.758, 12.153], [5.534, 6.301, 11.408], [7.099, 8.399, 16.378], [0.882, 4.888, 13.786], [5.363, 3.641, 14.653]]}, "structure_after_r2SCAN": {"cell_angstrom": [10.5, 10.5, 29.0], "elements": "O O O Si O Si Si Si Si O O O Si O O Si O O Si O Si O O Si O Si O Si O Si O O O O O Si O O Si O Si O O O O O O Si O O O O O O O Si O Si Si Si Si O Si O O O O O Si O O O O Hf O Hf Hf O O O O O O O O O Hf Hf O O O Hf O Hf O O O O Hf O Hf O O O Hf O Hf Hf O O O O Hf Hf Hf O Hf Hf O Hf O O O Hf Hf Hf O O O Hf O Hf O O O O O O O O Hf O O O O Y O O O O Y Y Eu O Eu Y O O Y O O O Y O", "tags": "10100111100101111100001100001000111111010101001000010001111010110101010022122122122221112121112222212211211121221221111211112212122111212111122211111111111111111111", "positions_angstrom": [[2.346, 4.966, 10.216], [8.64, 5.703, 7.399], [4.258, 8.143, 9.819], [5.654, 4.928, 6.589], [6.681, 10.021, 8.699], [5.384, 0.393, 8.504], [0.231, 6.408, 16.776], [3.147, 6.626, 13.193], [1.346, 4.682, 9.001], [6.353, 4.644, 8.036], [8.553, 8.902, 7.281], [9.41, 6.425, 17.724], [1.719, 0.686, 8.38], [4.172, 1.05, 12.424], [1.586, 6.954, 13.518], [7.866, 8.57, 11.037], [2.16, 9.767, 9.04], [9.671, 2.218, 11.134], [2.967, 1.622, 5.811], [2.766, 3.223, 5.5], [8.082, 9.222, 8.778], [2.188, 3.916, 7.869], [7.846, 7.757, 9.582], [0.683, 1.624, 11.14], [8.873, 7.211, 5.252], [7.969, 4.474, 8.246], [9.904, 9.843, 5.24], [2.728, 4.519, 6.454], [8.675, 8.254, 12.401], [0.227, 0.651, 5.781], [0.451, 7.987, 6.622], [4.494, 1.259, 5.318], [6.336, 2.378, 12.02], [8.691, 9.835, 10.215], [8.199, 4.302, 9.859], [3.399, 8.782, 8.635], [1.35, 1.568, 9.666], [9.412, 8.73, 14.919], [8.563, 2.838, 5.858], [1.679, 2.837, 11.876], [8.208, 5.837, 5.828], [4.934, 1.033, 9.917], [2.876, 1.287, 7.405], [2.863, 5.012, 12.633], [8.455, 3.114, 7.472], [5.592, 3.574, 5.724], [0.865, 0.338, 12.081], [9.53, 8.482, 6.068], [0.432, 0.506, 7.397], [6.58, 5.996, 5.781], [1.726, 0.815, 5.119], [0.038, 5.496, 15.499], [4.114, 5.325, 6.715], [0.811, 6.047, 8.408], [7.326, 1.817, 5.443], [4.969, 7.682, 11.199], [4.185, 3.309, 11.034], [2.791, 3.986, 11.384], [7.711, 1.007, 17.233], [1.43, 6.865, 7.156], [4.97, 1.884, 11.291], [1.761, 5.754, 6.005], [9.497, 3.827, 10.759], [0.104, 3.895, 9.563], [8.563, 4.352, 5.172], [3.695, 7.847, 12.259], [5.712, 1.647, 7.556], [4.391, 9.785, 7.836], [5.797, 2.002, 5.986], [6.273, 8.68, 11.454], [2.737, 7.598, 7.786], [9.898, 2.016, 5.477], [8.031, 2.615, 22.037], [9.505, 9.614, 23.422], [6.95, 6.229, 14.282], [9.507, 2.614, 23.422], [1.668, 7.864, 22.319], [3.807, 6.589, 18.916], [0.301, 4.362, 23.79], [2.781, 6.114, 22.034], [1.391, 10.027, 17.88], [5.502, 6.116, 21.84], [8.36, 0.865, 23.85], [3.108, 4.364, 23.848], [8.029, 6.117, 22.038], [6.61, 6.102, 18.082], [8.686, 2.567, 19.945], [7.553, 8.115, 14.43], [0.3, 7.865, 23.793], [9.516, 4.325, 19.688], [5.501, 9.614, 21.841], [2.622, 8.021, 17.984], [1.608, 4.702, 20.209], [7.975, 7.746, 18.361], [0.254, 2.613, 21.834], [5.549, 0.864, 23.797], [2.783, 2.614, 22.034], [8.36, 7.866, 23.851], [4.255, 2.613, 23.424], [2.305, 2.729, 17.853], [6.918, 0.865, 22.326], [3.107, 0.865, 23.847], [2.16, 3.018, 14.769], [9.273, 7.699, 19.995], [6.92, 4.365, 22.324], [3.908, 4.701, 16.837], [-0.01, 6.008, 19.749], [0.044, 9.625, 19.688], [0.252, 9.613, 21.835], [9.539, 0.855, 19.706], [0.252, 6.115, 21.835], [8.361, 4.367, 23.85], [-0.037, 9.81, 16.38], [6.916, 7.866, 22.327], [1.67, 4.362, 22.319], [9.441, 9.088, 17.964], [3.837, 2.872, 16.046], [2.776, 0.935, 18.723], [3.867, 9.636, 18.357], [4.252, 9.614, 23.425], [1.445, 7.956, 19.833], [4.386, 4.171, 19.638], [9.235, 0.842, 16.674], [5.554, 5.897, 19.717], [1.669, 0.864, 22.318], [9.505, 6.115, 23.422], [1.579, 0.569, 20.211], [5.549, 4.363, 23.794], [6.825, 4.159, 20.218], [4.252, 6.113, 23.424], [5.504, 2.613, 21.84], [2.745, 4.557, 18.595], [6.546, 7.818, 20.011], [1.307, 5.879, 17.927], [3.107, 7.864, 23.846], [3.958, 7.885, 16.475], [0.3, 0.865, 23.79], [6.884, 1.126, 20.304], [4.722, 1.929, 17.701], [7.545, 2.328, 18.224], [5.572, 2.536, 19.517], [2.78, 9.614, 22.035], [8.029, 9.615, 22.038], [5.548, 7.864, 23.8], [1.144, 10.139, 14.725], [0.308, 8.823, 13.233], [0.97, 7.855, 16.566], [4.292, 6.181, 14.2], [6.971, 10.166, 17.984], [6.796, 1.129, 15.909], [5.588, 9.865, 19.731], [5.372, 6.244, 16.164], [5.888, 4.791, 12.993], [6.23, 9.525, 14.215], [5.263, 9.78, 16.359], [2.39, 1.112, 13.742], [4.01, 0.886, 15.218], [4.232, 1.129, 20.063], [5.923, 1.261, 13.96], [9.806, 4.622, 12.118], [5.43, 6.166, 11.354], [6.979, 8.038, 16.361], [0.822, 4.631, 13.795], [5.221, 3.344, 14.645]]}, "run_times": ["melt and quench of 2 cells with the learned potential PET-MAD, 64 runs (164 atoms): 2,312 to 5,777 s each on 4 vCPUs (AMD EPYC, Intel Xeon).", "r²SCAN relaxation in VASP, 128 runs (164 atoms): 1,114 to 4,416 s each on 16 vCPUs (AMD EPYC, Intel Xeon).", "HSE06 single point in VASP, 4 runs (164 atoms): 1,417 to 2,151 s each on 16 vCPUs (AMD EPYC)."]}